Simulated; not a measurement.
{"formula": "ScMgHfAg", "space_group": "P4mm", "property": "electric field gradients and quadrupole couplings", "method": {"name": "r²SCAN", "program": "dft", "known_error": "In our tests on 74 crystals, 83 quadrupole couplings of various elements lay typically 10% from the measured ones, and within 25% four times in five, though small ones can be far off."}, "notes": ["The gradients are for atoms at rest. Vzz is the tensor's principal value of largest size. A coupling is the size of eQVzz/h, for the isotope's tabulated quadrupole moment Q (Stone, IAEA, INDC(NDS)-0833, 2021).", "Spin–orbit coupling is left out, which can move the gradients at and beside Hf. In our tests it moved some heavy elements' by next to nothing, and Bi's in Bi₂Se₃ by over half."], "caution": "Some of these results are doubtful; see the notes after them.", "structure": {"cell": {"a": 3.136, "c": 8.474}, "sites": [["Sc", "1a", 0, 0, 0], ["Mg", "1a", 0, 0, 0.4632], ["Hf", "1b", 0.5, 0.5, 0.7408], ["Ag", "1b", 0.5, 0.5, 0.243]], "relaxed_in": "r²SCAN", "starting_structure": "a calculated one from the Alexandria database"}, "values": {"sites": {"Sc": {"Vzz_1e21_V_per_m2": -0.92, "asymmetry": 0.0, "Vzz_axis": "along c", "isotope": "45Sc", "quadrupole_coupling_size_MHz": 4.9, "highest_NQR_line_MHz": 1.05}, "Mg": {"Vzz_1e21_V_per_m2": -0.41, "asymmetry": 0.0, "isotope": "25Mg", "quadrupole_coupling_size_MHz": 1.99, "highest_NQR_line_MHz": 0.597}, "Hf": {"Vzz_1e21_V_per_m2": 6.59, "asymmetry": 0.0, "isotope": "177Hf", "quadrupole_coupling_size_MHz": 537, "highest_NQR_line_MHz": 115}, "Ag": {"Vzz_1e21_V_per_m2": -3.49, "asymmetry": 0.0}}}, "ground_state": {"method": "r²SCAN", "program": "dft", "energy_above_hull_meV_per_atom": 57, "magnetic_order": "none"}, "notes_on_the_results": {"notes": ["At Mg, Hf and Ag, a coarser mesh of k-points may change the gradient by up to a quarter, or by 0.04 × 10²¹ V/m² where it is small."]}, "run_times": {"this_property": ["r²SCAN single point with electric field gradients (4 atoms, 11,664 k-points): 26 s on 16 vCPUs (AMD EPYC).", "r²SCAN single point with electric field gradients (4 atoms, 4,732 k-points): 57 s on 4 vCPUs (AMD EPYC).", "Together these used 11 vCPU-minutes."]}}